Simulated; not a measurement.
{"material": "amorphous Zr₅₁Al₃₇La₁₂ oxide", "nominal_atomic_percent": {"Al": 13.43, "La": 4.36, "O": 63.7, "Zr": 18.51}, "how_its_cells_were_made": "The learned potential PET-MAD-S 1.6 cooled 6 melts of about 101 atoms (starting temperature 3700 to 4300 K) at 82 to 94 K/ps, with its pressure corrected to DFT's, to 45% of their starting temperature, and then to 300 K in a few ps. VASP, in r²SCAN+rVV10 without spin, then relaxed each glass's atoms and volume at 0 K. Springs kept the hot anions from pairing. So fast a quench leaves more disorder than a real glass has, and the composition may really crystallise or unmix.", "cell": "Number 2 of 6. One cell's values scatter about the glass's.", "atoms_in_the_cell": {"Al": 13, "La": 5, "O": 63, "Zr": 18}, "structure": {"method": "A learned potential's quench, last relaxed in r²SCAN+rVV10 by our DFT code.", "cubic_cell_side_angstrom": 10.802, "positions_angstrom": {"Al": [[6.52, 0.38, 4.89], [5.53, 10.51, 0.43], [4.53, 10.03, 8.2], [7.66, 9.49, 7.87], [2.61, 1.61, 7.7], [3.67, 0.27, 5.3], [0.88, 10.61, 3.67], [0.82, 10.43, 6.23], [8.07, 6.85, 9.02], [9.22, 9.24, 5.31], [8.16, 9.24, 0.2], [3.23, 8.9, 2.06], [6.84, 2.83, 0.37]], "La": [[4.69, 1.85, 2.56], [10.44, 0.59, 9.04], [1.97, 5.06, 7.2], [8.22, 5.86, 5.79], [7.11, 8.2, 3.1]], "O": [[0.17, 9.19, 4.8], [5.12, 6.45, 10.47], [9.66, 2.74, 7.88], [10.5, 5.14, 0.44], [4.52, 10.63, 9.81], [0.88, 4.09, 9.14], [6.31, 3.85, 7.42], [3.46, 4.52, 5.32], [3.37, 7.1, 5.71], [4.18, 10.37, 1.6], [3.36, 7.62, 3.23], [1.32, 5.62, 3.94], [5.99, 6.99, 5.2], [9.43, 2.18, 3.53], [2.84, 5.3, 0.25], [8.91, 5.1, 3.43], [4.24, 5.85, 8.09], [3.8, 8.45, 8.36], [8.88, 0.05, 0.29], [7.71, 2.98, 9.56], [6.03, 4.34, 4.66], [7.69, 9.93, 4.76], [9.91, 0.22, 5.89], [6.09, 1.29, 0.7], [5.0, 10.43, 4.43], [8.81, 7.61, 4.54], [1.59, 6.76, 8.88], [7.81, 8.55, 9.41], [8.97, 8.65, 7.03], [1.14, 1.33, 6.8], [8.04, 0.36, 8.19], [0.86, 3.78, 2.25], [2.19, 10.23, 5.05], [5.97, 9.35, 7.38], [1.05, 1.58, 3.94], [9.51, 6.1, 8.28], [2.7, 8.55, 0.38], [6.17, 3.68, 1.94], [6.2, 1.47, 6.27], [5.33, 3.73, 10.47], [7.74, 5.47, 10.04], [10.44, 8.66, 10.02], [0.66, 6.98, 6.3], [0.66, 0.09, 0.39], [8.34, 2.82, 1.38], [5.61, 6.37, 2.5], [6.79, 6.61, 7.8], [10.51, 2.49, 10.71], [3.66, 4.33, 2.79], [10.19, 10.48, 2.65], [6.69, 1.61, 3.66], [3.51, 3.08, 7.51], [2.1, 1.17, 9.29], [2.74, 2.12, 0.98], [1.82, 9.83, 2.42], [6.57, 9.26, 0.92], [3.65, 1.99, 4.77], [0.52, 7.48, 2.51], [8.42, 3.2, 5.66], [0.83, 9.62, 7.74], [8.92, 8.24, 1.43], [0.75, 3.73, 5.55], [3.72, 0.32, 7.09]], "Zr": [[0.02, 9.01, 1.23], [4.78, 5.07, 1.21], [4.94, 3.2, 6.01], [10.59, 5.57, 2.44], [4.98, 7.42, 6.97], [5.91, 4.99, 9.07], [9.59, 4.15, 9.63], [1.53, 7.54, 4.54], [1.5, 3.73, 0.23], [0.07, 7.82, 8.17], [2.6, 0.3, 0.18], [10.25, 2.2, 5.45], [9.78, 1.4, 1.56], [3.26, 7.1, 9.88], [7.7, 2.28, 7.57], [4.48, 5.97, 4.18], [2.01, 3.51, 3.99], [7.72, 3.34, 3.41]]}}, "density": {"method": "The volume that VASP's r²SCAN+rVV10 gave after the learned potential's quench.", "known_error": "It was 4% from the measured density (root mean square) in 45 oxide glasses and dense films.", "g_per_cm3": 4.87}, "thermal_conductivity": {"method": "Calculated by the harmonic theory of Allen and Feldman, in r²SCAN+rVV10 without spin, by our plane-wave PAW DFT code. That relaxed the cell's atoms again at its volume, to 0.003 eV/Å, and found its force constants by perturbation theory, at 500 eV and Γ. They were interpolated to 4×4×4 wavevectors, with the long-ranged forces of the Born charges. A mode's diffusivity sums its couplings to the others by the heat flux, and we gave that sum's delta function a Gaussian's standard deviation of 1.2 meV, which is four spacings of the lower half of the modes. The modes have Bose–Einstein statistics, and the structure is frozen at every temperature. Anharmonicity, the long free paths of sound waves, any electrons' heat and a film's interfaces are left out.", "known_error": "It usually reads low, and it failed its check on films. For about 55 bulk oxide glasses at room temperature, it gave a median 0.8 of the measured value, and 0.65 to 1.1 for eight in ten. About a quarter of those were measured as diffusivities, which we multiplied by our own heat capacities. For 19 oxide and nitride films the median was 0.8 too, but that range was 0.5 to 1.6, and it predicted the changes between one laboratory's films no better than assuming none. In–Zn and In–Ga–Zn oxides read 0.45 to 0.75, and no oxide of Hf or Zr could be checked. Other temperatures are nearly unchecked, and the cold values can be much lower still, as Si₃N₄'s was at 100 K.", "at_300_k_w_per_m_k": 0.974, "along_x_y_and_z_at_300_k_w_per_m_k": [1.01, 0.891, 1.02], "by_temperature_w_per_m_k": {"100 K": 0.448, "150 K": 0.648, "200 K": 0.795, "250 K": 0.899, "300 K": 0.974, "400 K": 1.07, "500 K": 1.12, "600 K": 1.15}}, "dielectric_response": {"method": "Perturbation theory in r²SCAN+rVV10 by our DFT code, on a shifted 2×2×2 mesh, with the ions' part from the harmonic modes at Γ. One soft mode can dominate that part in a cell.", "known_error": "These weren't themselves checked against measurements. In 356 oxide cells both constants were a median 2% above those of a method in VASP, whose static constant erred by about 25% against measured oxides. That one was 1.6 to 1.8 times too high for five of nine films with much La or Zr, and only 0.4 to 0.6 of the four highest measured constants, those of Nb₂O₅, SrTa₂O₆, LaLuO₃ and a bismuth borate.", "electronic_dielectric_constant": 3.98, "static_dielectric_constant": 19.0, "mean_born_charges_e": {"Al": 2.87, "La": 4.15, "O": -2.33, "Zr": 4.92}}, "run_times": ["r²SCAN+rVV10 relaxation, perturbation theory with a field and Allen–Feldman sums in our DFT code (99 atoms): 567 s on 16 vCPUs (AMD EPYC)."]}